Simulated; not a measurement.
{"formula": "Co2RhCl8", "space_group": "C2/m", "property": "plasma frequency and Fermi velocity", "method": {"name": "r²SCAN+U+rVV10 (U = 2.3 eV on Co)", "program": "The DFT code and BoltzTraP2 26.3.1", "known_error": "In our tests on 28 metals, its plasma frequencies missed the measured ones by 13% in the median and were mostly too high, most of all in the magnets Fe and FeSn, at 1.7 and 2.6 times the measured."}, "notes": ["BoltzTraP2 interpolated the bands from 595 irreducible k-points. The sums over the Fermi surface are at 300 K, without spin–orbit coupling. The plasma frequency is Drude's, unscreened. All electrons are taken to have one mean free path λ, which isn't calculated. Correlations that make electrons heavier are left out.", "These figures depend on the U, and this method can leave a real Mott insulator metallic.", "These are the figures of the magnetic order that is given, and can change much with that order.", "The remaining notes are on the crystal's structure and ground state.", "r²SCAN+U+rVV10 can choose the wrong magnetic order, or give one to a crystal that really has none.", "With a U, an order of the d orbitals can distort a crystal far more than it really does."], "caution": "Some of these results are doubtful; see the notes after them.", "structure": {"cell": {"a": 11.144, "b": 7.034, "c": 6.084, "beta": 91.33}, "sites": [["Co", "4h", 0, -0.264, 0.5], ["Rh", "2a", 0, 0, 0], ["Cl", "4i", 0.1177, 0, 0.685], ["Cl", "4i", 0.3728, 0, 0.348], ["Cl", "8j", 0.1162, 0.2335, 0.1672]], "relaxed_in": "r²SCAN+U+rVV10 (U = 2.3 eV on Co)", "starting_structure": "a calculated one from the Alexandria database"}, "values": {"plasma_frequency_eV": 0.29, "rms_fermi_velocity_1e5_m_per_s": 0.77, "resistivity_times_mean_free_path_1e-16_ohm_m2": 483, "lowest_plasma_frequency_eV": 0.22, "highest_plasma_frequency_eV": 0.39, "resistivity_times_mean_free_path_along_best_axis_1e-16_ohm_m2": 296, "resistivity_times_mean_free_path_along_worst_axis_1e-16_ohm_m2": 762}, "ground_state": {"method": "r²SCAN+U+rVV10", "program": "dft", "energy_above_hull_meV_per_atom": 38, "magnetic_order": "antiferromagnetic", "kind_of_order_is_decided_in_this_method": false}, "notes_on_the_results": {"notes": ["The plasma frequency is 0.39 eV at 13° from [101], 0.23 along b and 0.22 at 20° from [10−1], with a root mean square of 0.29. On their own k-mesh, these sums have 0.12 states per eV and atom at the Fermi level.", "The resistivity times λ is 296 × 10⁻¹⁶ Ω m² at 16° from [101], 659 along b and 762 at 17° from [10−1], with a harmonic mean of 483.", "In this method it has few carriers, whose number rests on a slight overlap of the bands, so these figures are only rough.", "The remaining notes are on the crystal's structure and ground state.", "The magnetic order is undecided, since the lowest states are too close to rank with confidence.", "The crystal comes out as a metal with its U, which suits insulators: a U favours moments, and an order of charges or orbitals that would open a gap can be missed.", "The ground state leaves out spin–orbit coupling, which is strong on Rh, and can change or remove the moments, and with them the order and any gap."]}, "run_times": {"this_property": ["r²SCAN+U+rVV10 single point with band energies, 6 runs (22 atoms, 192 k-points, spin-polarised): from 1.7 min to 2.8 min (both of those: bands at 320 k-points) on 16 vCPUs (Intel Xeon), summing to 13 min.", "BoltzTraP2, band interpolation and Boltzmann transport, 3 runs (22 atoms): from 3 s (12 bands, 85 irreducible k-points) to 3 s (12 bands, 595 irreducible k-points) on 4 vCPUs (Intel Xeon), summing to 9 s.", "Together these used 3.5 vCPU-hours."]}}